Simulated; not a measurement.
{"formula": "KLiZnO2", "space_group": "C2/m", "property": "effective masses", "method": {"name": "r²SCAN without spin–orbit coupling or phonons, as the bare bands' conductivity masses, averaged over each edge's carriers at 300 K", "program": "The DFT code and BoltzTraP2 26.3.1", "known_error": "In our tests against HSE06 with spin–orbit coupling, r²SCAN's mean masses were 8% off for the electrons of 12 semiconductors and 13% off for the holes of nine, which were mostly too light."}, "notes": ["A carrier's mass is the harmonic mean over directions.", "The distance to the next band is the least at one k-point, among the states within 0.1 eV of the edge.", "The remaining notes are on the crystal's structure and ground state.", "The gap in r²SCAN is typically 20 to 30% too narrow, by our tests."], "structure": {"cell": {"a": 10.758, "b": 3.331, "c": 8.196, "beta": 120.06}, "sites": [["K", "4i", 0.163, 0, 0.1305], ["Li", "4i", 0.3411, 0, 0.555], ["Zn", "4i", 0.0441, 0, 0.6827], ["O", "4i", 0.1617, 0, 0.5616], ["O", "4i", 0.4626, 0, 0.1946]], "relaxed_in": "r²SCAN", "starting_structure": "a calculated one from the Materials Project"}, "values": {"electron_mass_mₑ": 0.41, "electron_masses_by_direction_mₑ": {"along b": 0.36, "at 15° from c": 0.42, "at 15° from the normal to the bc plane": 0.47}, "electron_density_of_states_mass_mₑ": 0.41, "effective_density_of_conduction_states_at_300_K_per_cm3": 6.5e+18, "conduction_bottom_at": "Γ", "distance_to_the_next_conduction_band_eV": 2.09, "hole_mass_mₑ": 2.3, "hole_masses_by_direction_mₑ": {"along b": 1.7, "along [10−1]": 1.7, "at 19° from [101]": 8.4}, "hole_density_of_states_mass_mₑ": 3.3, "effective_density_of_valence_states_at_300_K_per_cm3": 1.5e+20, "valence_top_at": "Γ", "distance_to_the_next_valence_band_eV": 0.0}, "ground_state": {"method": "r²SCAN", "program": "dft", "energy_above_hull_meV_per_atom": 0, "magnetic_order": "none"}, "run_times": {"this_property": ["r²SCAN single point with band energies (10 atoms, 81 k-points, bands at 124 k-points): 11 s on 4 vCPUs (AMD EPYC).", "r²SCAN single point with band energies, 4 runs (10 atoms, 81 k-points): from 7 s (bands at 256 k-points) to 8 s (bands at 320 k-points) on 16 vCPUs (AMD EPYC), summing to 30 s.", "BoltzTraP2, band interpolation and Boltzmann transport (10 atoms, 5 bands, 633 irreducible k-points): 9 s on 4 vCPUs (Intel Xeon).", "Together these used 9.3 vCPU-minutes."]}}